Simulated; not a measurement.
{"property": "migration barrier, by several methods", "host": "HfO2", "host_structure": "polar orthorhombic", "defect": "interstitial Cr", "charge": 0, "unpaired_electrons": 2, "definition": "The highest point of the lowest path that was found on which the guest can travel without end in at least one direction, counted from the defect's lowest form (a form is a relaxed local minimum), at a fixed charge and spin. As for diffusion in equilibrium, the path needn't pass through that form, though a guest that starts there has to get out of it first. The guest may take a host atom's site while that atom stays beside it (within 3.3 Å for the lowest form, unless the path has a lower one, and about 4.7 Å on the way, or 0.3 Å more in the larger cell). It leaves out the energy to form the defect, and any trapping at others. That path is r²SCAN's, for travel along [0 0 1]. A rough first look in r²SCAN tried the charges +3, +2, +1 and 0. This one was taken as the lowest of those over part of the gap. It needn't be the stable one at a given Fermi level.", "in_every_method": "The structures are r²SCAN's, in fixed supercells on the host's r²SCAN lattice, and the other methods' values are at those. A method shares the doubts of those that it builds on. There is no zero-point, thermal or spin–orbit term, and the two functionals have no added dispersion term. The number of unpaired electrons is held.", "check_against_measurements": "The only measured barriers of interstitials in oxides were of H, Li and He in TiO₂, SnO₂ and In₂O₃. The methods agreed far better with each other than with those. The search can miss a lower form or path, which no later method would mend, and a measured barrier can include trapping or be along a harder direction.", "methods": [{"method": "r²SCAN", "program": "dft", "how": "Plane-wave PAW DFT, on the host's r²SCAN lattice, with the supercell fixed and all atoms free. Forms were relaxed from many starts and joined by climbing-image elastic bands, in r²SCAN at 420 eV, in 96 sites with one mean-value k-point. The search then went on from its low forms and hops in 288 sites with the Γ point. In all it took 332 relaxations and 224 bands in r²SCAN. r²SCAN's barrier is from single points on the deciding structures, at 520 eV with one mean-value k-point. Those runs were made earlier, and aren't among the times below.", "known_error": "It missed 5 measured barriers in oxides by 0.42 eV on average (at worst 1.16 too low).", "doubts": ["Some of these results are doubtful; see the notes after them."], "barrier_eV": 2.3, "notes_on_the_results": {"doubts": ["If the spin changes on the way, to 4 unpaired electrons, the barrier in r²SCAN could be as low as 1.75 eV. The crossing between the spins wasn't calculated.", "If the spin changes on the way, to 4 unpaired electrons, the barrier in HSE06 could be as low as 1.60 eV. The crossing between the spins wasn't calculated. That was in the earlier runs, in which HSE06 also relaxed the structures."]}}, {"method": "HSE06", "program": "dft", "how": "r²SCAN's value, plus the change from r²SCAN to HSE06 in self-consistent single points, in 96 sites at 520 eV with one mean-value k-point.", "known_error": "It missed 5 measured barriers in oxides by 0.44 eV on average (at worst 1.17 too low).", "barrier_eV": 2.28}, {"method": "RPA+ on r²SCAN's orbitals", "program": "dft", "how": "r²SCAN's value, plus the change from r²SCAN to exact exchange with random-phase correlation and a local short-range correction, evaluated once on r²SCAN's orbitals. That is for the whole cell of 96 sites at 500 eV, without the cores' correlation, at the one k-point (½, ½, 0).", "known_error": "It missed 5 measured barriers in oxides by 0.47 eV on average (at worst 1.16 too low). Another k-point moved its change by up to 0.24 eV in a test with a small gap, and by 0.03 or less in four others.", "barrier_eV": 2.52, "each_run_with_its_scf": ["102.9 minutes on 60 vCPUs, with 56 GiB", "50.5 minutes on 60 vCPUs, with 56 GiB"]}, {"method": "RPA+ on HSE06's orbitals", "program": "dft", "how": "HSE06's value, plus the change from HSE06 to exact exchange with random-phase correlation and a local short-range correction, evaluated once on HSE06's orbitals. That is for the whole cell of 96 sites at 500 eV, without the cores' correlation, at the one k-point (½, ½, 0).", "known_error": "It missed 5 measured barriers in oxides by 0.47 eV on average (at worst 1.16 too low). Other k-points moved its change by up to 0.05 eV in five hops in Si and Ge.", "barrier_eV": 2.49, "each_run_with_its_scf": ["119.4 minutes on 60 vCPUs, with 76 GiB", "59.3 minutes on 60 vCPUs, with 76 GiB"]}, {"method": "CCSD(T) embedded in RPA+", "program": "dft", "how": "The value in RPA+ on HSE06's orbitals, plus the change when coupled cluster with singles, doubles and perturbative triples replaces it for 62 electrons on and around 1 Cr and 6 O, in the same cell and at the same k-point. It keeps about 8 to 11 virtual natural orbitals for each occupied one, with an MP2 correction for more. The rest of the crystal stays in RPA+.", "known_error": "It missed 5 measured barriers in oxides by 0.46 eV on average (at worst 1.13 too low). A larger region or more virtual orbitals moved it by up to 0.03 eV in five simple closed-shell hops.", "doubts": ["Some of these results are doubtful; see the notes after them."], "barrier_eV": 2.5, "each_run_with_its_scf_and_rpa": ["253.1 minutes on 60 vCPUs, with 91 GiB", "254.5 minutes on 60 vCPUs, with 92 GiB"], "notes_on_the_results": {"doubts": ["The program warned of embedding_open_shell_cut, as given below."]}}], "warnings_in_those_runs": {"correlation_precision": "With these settings, the correlated method runs partly below double precision.", "embedding_open_shell_cut": "Energy differences, such as spin gaps, can be wrong by several tenths of an eV."}, "structures": {"about": "r²SCAN's places in the smaller cell, in Å, of the atoms near the change, at the minimum and then at the saddle, where like atoms are paired by nearness. The saddle needn't lie beside the minimum, so the arrows needn't show a single hop, and an atom's periodic image may be nearer to the guest than the place that is shown. A star marks CCSD(T)'s region.", "unit_cell_ang": [[5.246, 0.0, 0.0], [0.0, 5.03, 0.0], [0.0, 0.0, 5.059]], "supercell_ang": [[10.493, 0.0, 0.0], [5.246, 10.061, 0.0], [5.246, 0.0, 10.118]], "atoms": ["Cr* 0.00 0.00 0.00 → -0.75 -0.06 1.14", "O* -0.90 1.38 1.11 → -1.23 1.73 0.84", "O* -0.12 -1.29 1.57 → 0.05 -1.65 1.87", "O* 1.36 -0.84 -1.11 → 1.18 -0.63 -0.84", "O* -0.64 1.29 -1.42 → -0.72 1.34 -1.50", "O* -2.81 -0.63 1.67 → -2.63 -0.60 1.71", "O* -1.36 -1.35 -0.87 → -1.41 -1.38 -0.78", "Hf 0.77 0.42 2.43 → 1.03 0.26 2.61", "Hf -2.43 0.37 -0.13 → -2.47 0.44 -0.41", "Hf 0.40 -2.50 -0.20 → 0.40 -2.40 -0.16", "Hf 0.39 2.74 -0.13 → 0.35 2.71 -0.14", "O -0.67 1.37 3.64 → -0.62 1.38 3.58", "O 1.83 1.87 1.16 → 1.76 1.77 1.16", "Hf -1.89 -2.32 2.34 → -1.90 -2.41 2.39", "Hf 0.75 0.35 -2.79 → 0.72 0.38 -2.70", "O 1.94 1.68 -1.44 → 1.90 1.74 -1.43", "Hf 2.96 0.35 -0.13 → 2.96 0.37 -0.16", "O 2.51 -0.61 1.69 → 2.59 -0.68 1.66"]}, "run_times": ["r²SCAN single point, in the DFT code, 2 runs (97 atoms): 35 to 40 s each on 16 vCPUs (AMD EPYC).", "HSE06 single point, in the DFT code, 2 runs (97 atoms): 269 to 360 s each on 16 vCPUs (AMD EPYC).", "RPA+ single point on r²SCAN's orbitals, in the DFT code, 2 runs (97 atoms): 3,029 to 6,176 s each on 60 vCPUs (AMD EPYC, Intel Xeon).", "RPA+ single point on HSE06's orbitals, in the DFT code, 2 runs (97 atoms): 3,561 to 7,164 s each on 60 vCPUs (AMD EPYC, Intel Xeon).", "CCSD(T) within RPA+ single point on HSE06's orbitals, in the DFT code, 2 runs (97 atoms): 15,185 to 15,272 s each on 60 vCPUs (Intel Xeon)."]}